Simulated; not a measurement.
{"formula": "Ba2RhGa", "space_group": "R3m", "property": "plasma frequency and Fermi velocity", "method": {"name": "r²SCAN+rVV10", "program": "The DFT code and BoltzTraP2 26.3.1", "known_error": "In our tests on 28 metals, its plasma frequencies missed the measured ones by 13% in the median and were mostly too high, most of all in the magnets Fe and FeSn, at 1.7 and 2.6 times the measured."}, "caution": "Some of these results are doubtful; see the notes after them.", "values": {"plasma_frequency_eV": null, "rms_fermi_velocity_1e5_m_per_s": null, "resistivity_times_mean_free_path_1e-16_ohm_m2": null}, "structure": {"cell": {"a": 4.382, "c": 26.342}, "sites": [["Ba", "3a", 0, 0, 0], ["Ba", "3a", 0, 0, 0.1666], ["Rh", "3a", 0, 0, 0.4162], ["Ga", "3a", 0, 0, 0.75]], "relaxed_in": "r²SCAN+rVV10", "starting_structure": "a calculated one from the Open Quantum Materials Database"}, "ground_state": {"method": "r²SCAN+rVV10", "program": "dft", "energy_above_hull_meV_per_atom": 22, "magnetic_order": "none"}, "notes_on_the_results": {"notes": ["BoltzTraP2 interpolated the bands from 1045 irreducible k-points. The sums over the Fermi surface are at 300 K, without spin–orbit coupling. The plasma frequency is Drude's, unscreened. All electrons are taken to have one mean free path λ, which isn't calculated. Correlations that make electrons heavier are left out. The figures below failed a check, so they are only a guide, and aren't given as values.", "The plasma frequency is 2.27 eV in the ab plane and 1.45 along c, with a root mean square of 2.03. The root-mean-square velocity is 2.39 × 10⁵ m/s.", "The resistivity times λ is 28.7 × 10⁻¹⁶ Ω m² in the ab plane and 51.3 along c, with a harmonic mean of 33.6.", "These figures aren't quite converged: between the two densest k-meshes that were used, the lowest, the middle and the highest plasma frequency differ by 0.03, 0.12 and 0.11 eV, and their root mean square by 5%.", "These figures fail our check of the slopes at some points, where the interpolated ones are about 6% too shallow.", "The remaining notes are on the crystal's structure and ground state.", "The crystal's relaxation began in space group Cm with 4 atoms in the primitive cell, and ended within 0.03 Å of the higher symmetry of space group R3m."]}, "run_times": {"this_property": ["r²SCAN+rVV10 single point with band energies (4 atoms, 324 k-points, bands at 148 k-points): 21 s on 4 vCPUs (AMD EPYC).", "r²SCAN+rVV10 single point with band energies, 4 runs (4 atoms, 324 k-points): from 11 s (bands at 320 k-points) to 21 s (bands at 1,045 k-points) on 16 vCPUs (AMD EPYC), summing to 56 s.", "BoltzTraP2, band interpolation and Boltzmann transport, 3 runs (4 atoms, 3 bands): from 3 s (148 irreducible k-points) to 6 s (1,045 irreducible k-points) on 4 vCPUs (AMD EPYC), summing to 13 s.", "Together these used 17 vCPU-minutes."]}}